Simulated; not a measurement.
{"formula": "La2Mg7", "space_group": "R-3m", "property": "relaxed structure and formation energy", "method": {"name": "r²SCAN", "program": "dft", "known_error": "On alloys and other crystals with few anions or none in our tests, it missed measured formation enthalpies by 0.05 eV per atom and volumes by 1.5% on average. Its competing phases and elements may have used any of our builds. Put on one zero, their energies agreed within 0.13 meV per atom in nine of ten, but about one magnetic run in fifty ended in another state."}, "notes": ["A learned potential took the relaxation's first steps, and DFT finished it. No distortion of lower symmetry was looked for, except any that an order of spins or orbitals brings, so the crystal may be unstable against one.", "The hull is built from a list of measured and predicted phases of these elements, in the same method. Most of those were relaxed by a learned potential and then loosely by DFT, which in a few left the potential's cell as it was.", "The states at the Fermi level are averaged over about 0.1 eV.", "A label such as La1 counts that element's sites, in the structure's order.", "The formation energy is relative to double hcp La and hcp Mg.", "Our list of phases has no other structure of this formula, so none was compared."], "values": {"formation_energy_eV_per_atom": -0.1, "energy_above_hull_meV_per_atom": 40, "cohesive_energy_eV_per_atom": 2.3, "band_gap_eV": 0.0, "states_at_fermi_level_per_eV_per_atom": 0.74, "unenhanced_sommerfeld_coefficient_mJ_per_K2_per_mol_of_atoms": 1.74, "density_g_per_cm3": 3.06, "volume_Å3_per_atom": 27.04, "magnetic_order": "none", "dimensions_of_bonding": 3, "is_polar": false, "nearest_neighbours_Å": {"Mg–Mg": 3.04, "La–Mg": 3.53}, "neighbours": {"La1": "12 Mg (3 at 3.59, 6 at 3.61 and 3 at 3.62 Å) and 4 La (3 at 3.75 and 1 at 4.50 Å)", "La2": "18 Mg at 3.53 to 4.01 Å and 1 La at 4.50 Å", "Mg1": "6 Mg at 3.10 Å and 6 La at 3.59 Å [icosahedron]", "Mg2 and Mg3": "9 Mg (6 at 3.04 to 3.06 and 3 at 3.53 Å) and 3 La at 3.53 to 3.54 Å", "Mg4": "8 Mg (2 at 3.04 and 6 at 3.06 Å) and 4 La at 3.87 Å [icosahedron]", "Mg5": "7 Mg at 3.04 to 3.10 Å and 5 La (2 at 3.61, 1 at 3.62 and 2 at 4.01 Å) [icosahedron]"}, "lowest_mixture_of_other_formulas": [{"formula": "LaMg3", "space_group": "Fm-3m", "share_of_atoms": 0.808, "formation_energy_eV_per_atom": -0.152, "structure_is_from": "the Materials Project"}, {"formula": "La2Mg17", "space_group": "P6_3/mmc", "share_of_atoms": 0.192, "formation_energy_eV_per_atom": -0.093, "structure_is_from": "the Materials Project"}], "energy_above_that_mixture_meV_per_atom": 40}, "structure": {"cell": {"a": 6.12, "c": 45.019}, "sites": [["La", "6c", 0, 0, 0.3473], ["La", "6c", 0, 0, 0.4472], ["Mg", "3a", 0, 0, 0], ["Mg", "6c", 0, 0, 0.1111], ["Mg", "6c", 0, 0, 0.2216], ["Mg", "9d", 0.5, 0, 0.5], ["Mg", "18h", 0.1656, 0.8344, 0.723]], "relaxed_in": "r²SCAN", "before_relaxation": {"source": "a calculated one from the Alexandria database", "space_group": "R-3m", "cell": {"a": 6.109, "c": 45.108}, "sites": [["La", "6c", 0, 0, 0.3469], ["La", "6c", 0, 0, 0.4482], ["Mg", "3a", 0, 0, 0], ["Mg", "6c", 0, 0, 0.111], ["Mg", "6c", 0, 0, 0.2216], ["Mg", "9d", 0.5, 0, 0.5], ["Mg", "18h", 0.1657, 0.8343, 0.7228]]}}, "notes_on_the_results": {"notes": ["The relaxed crystal is itself among the listed phases, one from Alexandria.", "No lower state came from starting with parallel or opposed spins."]}, "run_times": {"relaxation_and_ground_state": ["The learned potential PET-MAD, first guess at the structure, which DFT may not use (18 atoms): 12 s on 4 vCPUs (AMD EPYC).", "r²SCAN single point, 8 runs: from 9 s (18 atoms, 98 k-points, light settings) to 97 s (36 atoms, 49 k-points, spin-polarised, light settings) on 4 vCPUs, summing to 4.0 min.", "r²SCAN single point (18 atoms, 100 k-points, spin-polarised, light settings): 6 s on 16 vCPUs (AMD EPYC).", "r²SCAN single point, 2 runs (36 atoms, 64 k-points, spin-polarised, light settings): 4 s each on one H100 GPU.", "r²SCAN relaxation (18 atoms, 100 k-points, 5 steps): 40 s on 4 vCPUs (Intel Xeon 6975P-C).", "r²SCAN single point with band energies (18 atoms, 100 k-points, bands at 60 k-points): 35 s on 4 vCPUs (Intel Xeon 6975P-C).", "Together these used 24 vCPU-minutes and 7 s of an H100."]}}